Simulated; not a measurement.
{"formula": "La4PtTe2S", "space_group": "P2/m", "property": "band gap", "method": {"name": "HSE06, without phonons or spin–orbit coupling", "program": "dft", "known_error": "In our tests HSE06 closed several narrow gaps, of up to 0.3 eV, and an optical one of 0.75 eV. A zero can also be false where the real crystal has a lower symmetry."}, "notes": ["The calculation keeps the crystal's symmetry, so it could miss a gap that needs orbitals or charges to order, or atoms to pair."], "structure": {"cell": {"a": 7.65, "b": 4.271, "c": 7.863, "beta": 109.51}, "sites": [["La", "2m", 0.266, 0, 0.775], ["La", "2n", 0.2277, 0.5, 0.213], ["Pt", "1a", 0, 0, 0], ["Te", "1f", 0, 0.5, 0.5], ["Te", "1g", 0.5, 0, 0.5], ["S", "1e", 0.5, 0.5, 0]], "relaxed_in": "r²SCAN+rVV10", "starting_structure": "a calculated one from the Alexandria database"}, "values": {"band_gap_eV": 0.0, "band_gap_with_spin_orbit_eV": null}, "ground_state": {"method": "r²SCAN+rVV10", "program": "dft", "energy_above_hull_meV_per_atom": 29, "band_gap_eV": 0.0, "band_gap_with_spin_orbit_eV": 0.0, "magnetic_order": "none"}, "notes_on_the_results": {"notes": ["HSE06 with spin–orbit coupling wasn't run, since so plain a metal would have no gap with it either."]}, "run_times": {"this_property": ["HSE06 single point with band energies (8 atoms, 72 k-points, bands at 13 k-points): 38 s on 16 vCPUs (AMD EPYC).", "HSE06 single point (8 atoms, 72 k-points): 26 s on 16 vCPUs (AMD EPYC).", "Together these used 17 vCPU-minutes."]}}